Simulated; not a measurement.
{"formula": "ZnIn2S4", "space_group": "P-3m1", "property": "Seebeck coefficient against doping and temperature", "of": {"carriers": "holes"}, "method": {"name": "Boltzmann equation at a constant relaxation time, on HSE06's bands with spin–orbit coupling, as our own script fitted them to its levels and r²SCAN's", "program": "The DFT code and BoltzTraP2 26.3.1", "known_error": "In our tests on 16 doped crystals with gaps under 1 eV in r²SCAN, it missed 66 measured coefficients by 20 μV/K in the median, and nine in ten by under 70. Our checks add no k-points between the lines that a note describes, so a value can occasionally be off by several times what they show, above all where many bands cross near an edge, as in a supercell."}, "notes": ["Each mass is that of one parabolic band with as many holes and the same conductivity or Seebeck coefficient. Those are of the holes alone, and count the undoped crystal's own among them.", "While one sign of carrier conducts, the coefficient depends on how the relaxation time changes with energy, and not on its length. The second set of values has scattering in proportion to the density of states, which in doped crystals missed measurements by more, nearly always falling short, and sometimes had the wrong sign.", "The highest power factor is sought among the dopings of 10¹⁷ to 10²¹ per cm³ that give the coefficient the carriers' own sign, and leave the Fermi level within 0.5 eV of the gap.", "Doping only moves the Fermi level in the static crystal's bands, which is crude at 10²¹ per cm³. Phonon drag and polarons are left out, and whether the crystal can be so doped or so heated isn't calculated."], "caution": "Some of these results are doubtful; see the notes after them.", "values": {"net_doping_per_cm3": [1e+18, 1e+19, 1e+20, 1e+21], "seebeck_coefficient_microvolt_per_K": {"300 K": [677, 479, 279, 76], "600 K": [724, 527, 328, 129], "900 K": [307, 550, 358, 158]}, "seebeck_coefficient_with_scattering_by_density_of_states_microvolt_per_K": {"300 K": [706, 508, 308, 101], "600 K": [731, 554, 355, 149], "900 K": [-564, 420, 376, 171]}, "seebeck_coefficient_by_axis_microvolt_per_K": {"a": {"300 K": [678, 480, 280, 77], "600 K": [725, 528, 329, 130], "900 K": [320, 551, 359, 159]}, "c": {"300 K": [652, 454, null, null], "600 K": [null, null, null, null], "900 K": [null, null, null, null]}}, "conductivity_over_relaxation_time_1e18_per_ohm_m_s": {"300 K": [0.0087, 0.087, 0.87, 7.9], "600 K": [0.0083, 0.083, 0.83, 8.2], "900 K": [0.013, 0.085, 0.84, 8.6]}, "conductivity_over_relaxation_time_by_axis_1e18_per_ohm_m_s": {"a": {"300 K": [0.013, 0.13, 1.3, 12], "600 K": [0.012, 0.12, 1.2, 12], "900 K": [0.019, 0.13, 1.2, 13]}, "c": {"300 K": [0.00067, 0.0067, null, null], "600 K": [null, null, null, null], "900 K": [0.0011, null, null, null]}}, "undoped_seebeck_coefficient_microvolt_per_K": {"600 K": -672, "900 K": -437}, "undoped_seebeck_coefficient_with_scattering_by_density_of_states_microvolt_per_K": {"600 K": -816, "900 K": -549}, "undoped_seebeck_coefficient_by_axis_microvolt_per_K": {"a": {"600 K": -666, "900 K": -436}, "c": {"600 K": -739, "900 K": -458}}, "undoped_conductivity_over_relaxation_time_1e18_per_ohm_m_s": {"600 K": 0.00052, "900 K": 0.019}, "undoped_conductivity_over_relaxation_time_by_axis_1e18_per_ohm_m_s": {"a": {"600 K": 0.00072, "900 K": 0.028}, "c": {"600 K": 0.00013, "900 K": 0.0032}}, "undoped_carriers_of_each_sign_per_cm3": {"600 K": 5700000000000000.0, "900 K": 2.3e+17}, "fermi_level_below_the_valence_band_top_eV": {"300 K": [-0.16, -0.1, -0.03, 0.07], "600 K": [-0.34, -0.22, -0.1, 0.06], "900 K": [-0.53, -0.36, -0.18, 0.05]}, "conductivity_mass_in_electron_masses": {"300 K": [3.2, 3.2, 3.3, 3.6], "600 K": [3.4, 3.4, 3.4, 3.4], "900 K": [3.3, 3.3, 3.3, 3.3]}, "seebeck_mass_in_electron_masses": {"300 K": [4.2, 4.1, 4.0, 2.6], "600 K": [3.0, 3.0, 2.9, 2.5], "900 K": [2.5, 2.5, 2.5, 2.2]}, "highest_power_factor_over_relaxation_time_1e10_W_per_m_K2_s": {"300 K": 8.4, "600 K": 15, "900 K": 21}, "doping_at_that_power_factor_per_cm3": {"300 K": 3e+20, "600 K": 6e+20, "900 K": 9e+20}, "seebeck_coefficient_at_that_power_factor_microvolt_per_K": {"300 K": 184, "600 K": 174, "900 K": 171}, "gap_of_these_bands_eV": 1.0}, "structure": {"cell": {"a": 3.883, "c": 24.776}, "sites": [["Zn", "2d", "1/3", "2/3", 0.0421], ["In", "2c", 0, 0, 0.2316], ["In", "2d", "1/3", "2/3", 0.6068], ["S", "2d", "1/3", "2/3", 0.1835], ["S", "2d", "1/3", "2/3", 0.4388], ["S", "2d", "1/3", "2/3", 0.703], ["S", "2d", "1/3", "2/3", 0.9384]], "relaxed_in": "r²SCAN+rVV10", "starting_structure": "a calculated one from the Materials Project"}, "ground_state": {"method": "r²SCAN+rVV10", "program": "dft", "energy_above_hull_meV_per_atom": 83, "magnetic_order": "none"}, "notes_on_the_results": {"notes": ["The bands are r²SCAN's, corrected by a fit to HSE06's own levels at 35 k-points. Near the edges the fit misses a point that is left out of it by about 4 meV, on average.", "The bands have a gap of 1.00 eV, against a gap of 0.53 eV in r²SCAN with spin–orbit coupling.", "The sums count the calculated bands' states within 1.2 eV of the band edges, with BoltzTraP2's limit on the Fermi function's argument (fd._FD_XMAX) set to 60. For the second set, our script finds the mean squared velocity at each energy in bins of 0.005 meV, on up to eight randomly shifted k-meshes.", "BoltzTraP2 interpolated the bands from 425 k-points that symmetry leaves distinct, and misses further points near the edges by about 2 meV. The crystal's lattice planes lie up to 24.8 Å apart, so each k-point near a band edge was put on a line of 16 across the zone, at right angles to those planes. As a check, the sums were repeated with lines of half as many, and with a Fourier series that is smoother from one line to the next, each time with other random shifts. That changes the given tables of Seebeck coefficients and conductivities by 5% or less, with a coefficient's size taken as at least 86 μV/K and at most 500. Any that it changes by over 5%, or doesn't give, is null, as is an axis's coefficient wherever its conductivity is. So is any mass or power factor that rests on one, or itself changes by over 10%, or whose best doping isn't settled.", "The undoped crystal's own electrons and holes change the coefficient by 10 μV/K or more up to 10¹⁸ per cm³ at 900 K, and the second set's often at heavier doping and lower temperature too. Those values hang on the gap, and on giving electrons and holes the same relaxation time.", "The undoped values hang on the gap, and the coefficient above all on the assumption that electrons and holes have the same relaxation time. At 600 K they hold only for a perfect crystal, since a real one's defects can outnumber so few carriers. At 300 K so few carriers cross the gap that they aren't given.", "The values without an axis are for grains of all orientations side by side. It can conduct under 5% as well along c as it does at best, so the coefficient there is of little use, and a few carriers of the other sign can set it.", "The remaining notes are on the crystal's structure and ground state.", "The crystal's relaxation moved far from the starting structure.", "The crystal lies 83 meV per atom above another structure of this formula, one from the Materials Project in space group Fd-3m.", "At its size, the gap in r²SCAN+rVV10 is typically 20 to 40% too narrow, by our tests, and can be under half the real one."]}, "run_times": {"this_property": ["r²SCAN single point, 2 runs (14 atoms): 8 s (36 k-points) and 12 s (144 k-points) on 4 vCPUs (AMD EPYC).", "r²SCAN single point with band energies (14 atoms, 144 k-points, bands at 72 k-points): 9 s on 16 vCPUs (AMD EPYC).", "r²SCAN single point with band energies (14 atoms, 144 k-points, bands at 18 k-points): 15 s on 4 vCPUs (AMD EPYC).", "r²SCAN+SOC single point with band energies, 4 runs (14 atoms, 144 k-points): from 11 s (bands at 5 k-points) to 33 s (bands at 53 k-points) on 16 vCPUs (AMD EPYC), summing to 79 s.", "Gaussian-process model of a hybrid's correction to the bands, 3 runs: 1 s each on 4 vCPUs (AMD EPYC), summing to 3 s.", "HSE06+SOC single point with band energies, 3 runs (14 atoms, 25 k-points, light settings): from 1.7 min (bands at 9 k-points) to 2.0 min (bands at 12 k-points) on 32 vCPUs (AMD EPYC), summing to 5.5 min.", "r²SCAN+SOC single point with band energies, 4 runs (14 atoms, 144 k-points): from 39 s (bands at 93 k-points) to 2.7 min (bands at 94 k-points) on 16 vCPUs (Intel Xeon), summing to 5.3 min.", "BoltzTraP2, band interpolation and Boltzmann transport, 3 runs (14 atoms, 11 bands): from 9 s (217 irreducible k-points) to 42 s (425 irreducible k-points) on 4 vCPUs (AMD EPYC), summing to 84 s.", "Together these used 4.9 vCPU-hours."]}}